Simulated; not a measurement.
{"formula": "Sn2S3", "space_group": "Pnma", "property": "barrier to an atom's migration", "of": {"atom": "S", "mechanism": "interstitial", "path": "the easiest"}, "method": {"name": "HSE06 in a supercell, on paths from nudged elastic bands in the learned potential PET-MAD", "program": "The DFT code, with UPET 0.3.1 and ASE 3.30 for the paths", "known_error": "In our tests on 21 barriers of charged defects in insulators, nearly all of them vacancies, HSE06 missed the measured one by 0.16 eV on average and was too low in 17, where r²SCAN missed by 0.13 eV; none of those defects was neutral."}, "notes": ["The barrier is the least energy, above the lowest form of one isolated interstitial, at which the hops that were found join into an endless path. The energy to make the interstitial, its binding to other defects, and zero-point motion are left out.", "The supercell has 80 atoms and repeats every 11.7 Å, with the crystal's lattice held. The supercell is neutral, but its interstitial may pass charge to the crystal's bands, and a real one may be charged. The lattice is r²SCAN+rVV10's, and HSE06's own could give another barrier. Nothing is added to HSE06 for the dispersion forces that the ground state's method has.", "The potential's own figures and the hops' lengths come from structures that the learned potential PET-MAD relaxed and DFT didn't. The potential was trained on r²SCAN.", "HSE06 samples the supercell's whole zone with a mesh of 4 k-points.", "Within one search, any second potential only recalculates the energies, with no atom moved, and its figures aren't given here.", "An element's sites are numbered in the order in which the structure lists them.", "The search follows a limited number of forms and hops, and can miss a lower path.", "Fixed settings of the search for hops, unless a run says otherwise: BFGS relaxes the defect's forms to 0.015 eV/Å or for 150 steps, whichever comes first. Each hop is first relaxed halfway along, in up to 5 of the roomiest ways past the atoms in between. Only hops that may bear on a barrier, and a few more, get a band, by one of those ways. Another way gets one only if its middle lies below that band's top, so a lower way can be missed. A band starts with 5 to 9 images between its ends, and has springs of 1 eV/Å² and the improved tangent. FIRE moves it to 0.3 eV/Å or for 25 steps, and then, with its top image climbing and looser limits for the others, to 0.04 eV/Å or for 80 steps. A band that passes a resting place is split there. A top image that hasn't settled is then moved on its own, by BFGS. A hop is given up if its ends relax to other places, if over 0.12 eV/Å is left on its top image, or if an atom jumps over 2.2 Å between images. In a larger cell BFGS relaxes each form and saddle to 0.01 eV/Å or for 110 steps, with a saddle kept from moving along its unstable mode, or along its band if none is found. It counts as lost there if its fastest atom's distance to one of its 4 nearest neighbours changes by over 0.3 Å. Any band still running 120 minutes into the search is stopped, and so is any relaxation at 180 minutes.", "Fixed settings of the denser bands in PET-MAD: up to 12 hops that still have no saddle, and may decide the easiest path or the barrier that was asked for, get such bands from two starts, and keep the lower. Those have 7 to 35 images between their ends, whatever number the run has set, and springs of 5 eV/Å². FIRE moves them whole for up to 250 steps, and only then do their top images climb, by BFGS. They are given up 220 minutes into the search, and in this potential the search's other two limits on time are 180 minutes longer than usual.", "Fixed settings of DFT's correction of a hop: it takes up to 10 quasi-Newton steps, which start from the potential's force constants and move no atom over 0.2 Å. They end once the next is predicted to change the energy by under 0.02 eV, or 0.06 after the last that is allowed, and that change is added. A saddle whose first forces reach 0.15 eV/Å (rms) is also tested by a step off it, if any step is left. HSE06 takes its own such steps after the semilocal functional's, from that one's geometry and force constants wherever it has settled the cell.", "The values leave out spin–orbit coupling."], "caution": "Some of these results are doubtful; see the notes after them.", "values": {"barrier_eV": 0.51, "path_crosses_the_crystal": "along b", "hops_calculated_in_DFT": [{"between": "form H and form H", "atoms_move_in_step": false, "atoms_move_by_Å": [1.79, 0.9, 0.9], "saddle_above_the_lowest_form_eV": 0.51}, {"between": "form F and form F", "length_Å": 2.34, "direction": "along b", "saddle_above_the_lowest_form_eV": 0.61}], "energy_above_the_lowest_form_eV": {"form A": 0.0, "form E": 0.14, "form B": 0.15, "form D": 0.2, "form C": 0.24, "form F": 0.24, "form H": 0.44}, "neighbours_of_the_atom_that_moves_farthest": {"at_the_limiting_saddle": "2 Sn at 2.78 Å and 2 S at 2.28 Å", "nearest_other_atom_there": "S at 3.18 Å", "nearest_Sn_there_had_they_not_moved": "2.56 Å"}, "by_the_learned_potential_alone": {"barrier_without_size_correction_eV": null, "energies_along_the_limiting_hop_without_size_correction_eV": [0.51, 0.52, 0.53, 0.52, 0.5, 0.51, 0.55, 0.52, 0.49, 0.51, 0.53, 0.52, 0.51], "limiting_hop_bows_by_Å": 0.2}}, "structure": {"cell": {"a": 8.974, "b": 3.758, "c": 14.084}, "sites": [["Sn", "4c", 0.0213, 0.25, 0.1682], ["Sn", "4c", 0.163, 0.25, 0.5517], ["S", "4c", 0.0199, 0.25, 0.3935], ["S", "4c", 0.1633, 0.25, 0.996], ["S", "4c", 0.2844, 0.25, 0.7122]], "relaxed_in": "r²SCAN+rVV10", "starting_structure": "a measured one from the Crystallography Open Database"}, "ground_state": {"method": "r²SCAN+rVV10", "program": "dft", "energy_above_hull_meV_per_atom": 0, "magnetic_order": "none"}, "notes_on_the_results": {"notes": ["As the potential relaxes it in this supercell, without DFT, the interstitial can rest in several forms. Form A is a pair of S atoms 2.02 Å apart, in place of one on a site of S3. Form B, which is 0.09 eV higher, is at (0.18, 0.25, 0.88), with 2 Sn at 2.81 Å, 1 S at 2.01 Å and 1 more S at 2.77 Å. Form C, which is 0.11 eV higher, is at (0.21, 0.25, 0.82), with 2 Sn at 2.91 Å, 1 S at 2.01 Å and 1 more S at 2.77 Å. Form D, which is 0.25 eV higher, is a pair of S atoms 2.00 Å apart, in place of one on a site of S2. Form E, which is 0.25 eV higher, is a pair of S atoms 1.99 Å apart, in place of one on a site of S1. Form F, which is 0.27 eV higher, is at (0.17, 0.06, 0.82), with 1 Sn at 2.53 Å and 1 S at 2.05 Å. Form G, which is 0.36 eV higher, is a pair of S atoms 2.01 Å apart, in place of one on a site of S3. Form H, which is 0.51 eV higher, is a pair of S atoms 1.99 Å apart, in place of one on a site of S2. As DFT relaxed form F, an atom moved 0.8 Å, so its energy may be another form's.", "The search found no way from form A onto the endless path that is as low as the path itself, whose forms lie about 0.4 eV or more above that one. That difference is part of the barrier, which therefore suits interstitials that have had time to settle among their forms. One that is already on the path moves more easily.", "The barrier isn't corrected for the strain between the defect and its periodic copies, which is often worth 0.1 eV. The potential's correction, from a cell of 320 atoms (20.6 Å), wasn't applied, since its energies shift there against each other by up to 0.19 eV, which is more than strain would explain, so the cell's size may matter more than usual. The potential's own barrier is about the same in both cells, at 0.55 and 0.53 eV.", "In the potential, and before any correction for the cell's size, the limiting hop has a resting place on the way, 0.05 eV below the saddle.", "For comparison, r²SCAN+rVV10 by the DFT code puts the limiting saddle 0.46 eV above the same form of the interstitial, in the same supercell, where HSE06 has 0.51. r²SCAN+rVV10's forces were already small for the saddle, which it left as the potential had relaxed it.", "The interstitial and the saddle were both started with a spin, and ended with none.", "On the interstitial as r²SCAN+rVV10 had relaxed it, HSE06 found forces of 0.15 eV/Å (rms), and took 1 step, which moved atoms by up to 0.04 Å. On the saddle as the potential had relaxed it, HSE06 found forces of 0.16 eV/Å (rms), and took 1 step, which moved atoms by up to 0.09 Å.", "Of 40 candidate hops, the potential has a finished band for 21. The search dropped 10 of the 40 beforehand, for lying over about 5 eV halfway or for sliding to another resting place. With no correction for the cell's size, it has the limiting hop's top at 0.55 eV. The lowest hops that this calculation left to the potential are one from form B to form C, of 0.96 Å along ⟨102⟩, with its top at 0.28 eV; one from form A to form G, in which 2 atoms move together, by 1.43 and 0.85 Å, at 0.44 eV; one from form E to form E, in which 3 atoms move together, by 1.79, 0.86 and 0.86 Å, at 0.56 eV. Those with no finished band include one from form C to form F, of 0.82 Å, whose roughly relaxed middle lies at 0.39 eV.", "The potential's own barrier has no value, since the interstitial's forms shift against each other by 0.19 eV between supercells of 80 and 320 atoms. Taken as they stand, its energies give 0.55 eV in this supercell.", "The remaining notes are on the crystal's structure and ground state.", "At its size, the gap in r²SCAN+rVV10 is typically 20 to 40% too narrow, by our tests, and can be under half the real one."]}, "run_times": {"this_property": ["HSE06 single point (20 atoms, 12 k-points): 20 s on 16 vCPUs (AMD EPYC).", "HSE06 single point, 24 runs (81 atoms, 4 k-points, spin-polarised): 2.0 to 3.7 min each on 32 vCPUs (AMD EPYC), summing to 64 min.", "r²SCAN+rVV10 single point (20 atoms, 12 k-points): 11 s on 4 vCPUs (AMD EPYC).", "r²SCAN+rVV10 single point, 19 runs (81 atoms, 4 k-points, spin-polarised): 26 to 53 s each on 16 vCPUs (AMD EPYC), summing to 12 min.", "The learned potential PET-MAD, relaxations and nudged elastic bands for an interstitial's hops, then single points of the smaller cell in PET-OMat (81 atoms, at least 21 paths, minima and saddles relaxed again with 321 atoms): 2.3 h on 16 vCPUs (AMD EPYC).", "The learned potential PET-MAD, finite-difference Hessian to precondition DFT's steps, 9 runs (81 atoms): 79 s to 1.8 min each on 4 vCPUs (AMD EPYC), summing to 15 min.", "Together these used 75 vCPU-hours."]}}